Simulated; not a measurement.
{"formula": "La3Cu9Ga2", "space_group": "Immm", "property": "plasma frequency and Fermi velocity", "method": {"name": "r²SCAN", "program": "The DFT code and BoltzTraP2 26.3.1", "known_error": "In our tests on 28 metals, its plasma frequencies missed the measured ones by 13% in the median and were mostly too high, most of all in the magnets Fe and FeSn, at 1.7 and 2.6 times the measured."}, "notes": ["BoltzTraP2 interpolated the bands from 967 irreducible k-points. The sums over the Fermi surface are at 300 K, without spin–orbit coupling. The plasma frequency is Drude's, unscreened. All electrons are taken to have one mean free path λ, which isn't calculated. Correlations that make electrons heavier are left out."], "structure": {"cell": {"a": 4.246, "b": 8.749, "c": 13.074}, "sites": [["La", "2a", 0, 0, 0], ["La", "4i", 0, 0, 0.2915], ["Cu", "2d", 0.5, 0, 0.5], ["Cu", "8l", 0, 0.2874, 0.1258], ["Cu", "8l", 0, 0.3515, 0.3385], ["Ga", "4h", 0, 0.1886, 0.5]], "relaxed_in": "r²SCAN", "starting_structure": "a calculated one from the Alexandria database"}, "values": {"plasma_frequency_eV": 3.44, "rms_fermi_velocity_1e5_m_per_s": 3.94, "resistivity_times_mean_free_path_1e-16_ohm_m2": 18.1, "lowest_plasma_frequency_eV": 3.04, "highest_plasma_frequency_eV": 3.89, "resistivity_times_mean_free_path_along_best_axis_1e-16_ohm_m2": 14.3, "resistivity_times_mean_free_path_along_worst_axis_1e-16_ohm_m2": 21.8}, "ground_state": {"method": "r²SCAN", "program": "dft", "energy_above_hull_meV_per_atom": 70, "magnetic_order": "none"}, "notes_on_the_results": {"notes": ["The plasma frequency is 3.89 eV along a, 3.33 along c and 3.04 along b, with a root mean square of 3.44. On their own k-mesh, these sums have 0.51 states per eV and atom at the Fermi level.", "The resistivity times λ is 14.3 × 10⁻¹⁶ Ω m² along a, 19.8 along c and 21.8 along b, with a harmonic mean of 18.1."]}, "run_times": {"this_property": ["r²SCAN single point with band energies, 8 runs (14 atoms, 189 k-points): from 14 s (bands at 64 k-points) to 70 s (bands at 484 k-points) on 16 vCPUs (Intel Xeon), summing to 6.2 min.", "BoltzTraP2, band interpolation and Boltzmann transport, 4 runs (14 atoms): from 2 s (8 bands, 64 irreducible k-points) to 7 s (10 bands, 967 irreducible k-points) on 4 vCPUs (AMD EPYC), summing to 16 s.", "Together these used 1.7 vCPU-hours."]}}